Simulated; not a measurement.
{"formula": "NaCo2AlF8", "space_group": "P2/m", "property": "electric field gradients and quadrupole couplings", "method": {"name": "r²SCAN+U (U = 2.3 eV on Co)", "program": "dft", "known_error": "In our tests on 74 crystals, none a known magnet or with a U, 83 quadrupole couplings lay typically 10% from the measured ones, but small ones can be far off, and in four salts with nearly degenerate d orbitals Fe's Mössbauer splittings were mostly 1.6 to 3 times too large."}, "notes": ["The gradients are for atoms at rest. Vzz is the tensor's principal value of largest size. A coupling is the size of eQVzz/h, for the isotope's tabulated quadrupole moment Q (Stone, IAEA, INDC(NDS)-0833, 2021). A site's number counts its element's sites in the structure's order.", "The gradients are those of the magnetic state, whose order, uneven filling of the orbitals or slight distortion can give a site a gradient or an asymmetry that the structure's symmetry forbids. Where it makes a site's atoms differ, the largest is given. An NQR line leaves out the hyperfine field of that order, which would split it.", "The remaining notes are on the crystal's structure and ground state.", "In our tests on five chlorides and bromides, the gap in r²SCAN with a U was up to 1.5 eV too narrow. We have tested no fluoride, whose gap may be several eV too narrow.", "r²SCAN+U can choose the wrong magnetic order, or give one to a crystal that really has none.", "With a U, an order of the d orbitals can distort a crystal far more than it really does."], "caution": "Some of these results are doubtful; see the notes after them.", "values": {"sites": {"Na": {"Vzz_1e21_V_per_m2": 1.62, "asymmetry": 0.98, "isotope": "23Na", "quadrupole_coupling_size_MHz": 4.06, "highest_NQR_line_MHz": 2.33}, "Co": {"Vzz_1e21_V_per_m2": 8.36, "asymmetry": 0.91, "isotope": "59Co", "quadrupole_coupling_size_MHz": 84.9, "highest_NQR_line_MHz": 16.6}, "Al": {"Vzz_1e21_V_per_m2": 1.45, "asymmetry": 0.01, "Vzz_axis": "towards a neighbouring F", "isotope": "27Al", "quadrupole_coupling_size_MHz": 5.15, "highest_NQR_line_MHz": 1.55}, "F1": {"Vzz_1e21_V_per_m2": 6.77, "asymmetry": 0.6}, "F2": {"Vzz_1e21_V_per_m2": -8.46, "asymmetry": 1.0}, "F3": {"Vzz_1e21_V_per_m2": 9.41, "asymmetry": 0.19}}}, "structure": {"cell": {"a": 4.647, "b": 6.322, "c": 4.682, "beta": 90.85}, "sites": [["Na", "1a", 0, 0, 0], ["Co", "2l", 0.5, 0.2525, 0.5], ["Al", "1b", 0, 0.5, 0], ["F", "2m", 0.3293, 0, 0.6947], ["F", "2n", 0.2845, 0.5, 0.7202], ["F", "4o", 0.1885, 0.2952, 0.1923]], "relaxed_in": "r²SCAN+U (U = 2.3 eV on Co)", "starting_structure": "a calculated one from the Alexandria database"}, "ground_state": {"method": "r²SCAN+U", "program": "dft", "energy_above_hull_meV_per_atom": 35, "magnetic_order": "antiferromagnetic"}, "notes_on_the_results": {"notes": ["By Löwdin's projections, Al's p orbital along the axis of Vzz holds 0.37 electrons, and the two across it 0.37 each on average. These counts move charge from anions to cations, so they compare only between sites with like neighbours, and to about 0.03 electron. In our tests an imbalance of under 0.2 electron followed the gradient poorly.", "Where the asymmetry is near 1, Vzz's sign and axis say little.", "The remaining notes are on the crystal's structure and ground state.", "The crystal's relaxation began in space group Cmmm with 12 atoms in the primitive cell, and didn't keep that symmetry.", "The electrons with a U may settle in several states, and this is the lowest that a search found in this cell."]}, "run_times": {"this_property": ["r²SCAN+U single point with electric field gradients (24 atoms, 128 k-points, spin-polarised): 18 s on 16 vCPUs (Intel Xeon).", "r²SCAN+U single point (24 atoms, 128 k-points, spin-polarised): 31 s on 16 vCPUs (Intel Xeon).", "Together these used 13 vCPU-minutes."]}}